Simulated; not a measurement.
{"formula": "SrAl2Cl8", "space_group": "I4_1/acd", "property": "large polarons", "method": {"name": "r²SCAN+rVV10, by Fröhlich's model and Feynman's solution of it, from the band masses, the Born charges and the vibrations at Γ, with the response to a field in r²SCAN", "program": "dft", "known_error": "In our tests on six simple semiconductors and halides, the electrons' coupling lay within 20% of the value that follows from measurements in five (listed by Devreese, arXiv:cond-mat/0004497) and was half of it in CuCl (whose measured phonon we took from memory), and holes, edges of d or f bands and compounds of Pb, Bi or Po weren't tested."}, "notes": ["Masses are in electron masses, at the polar phonons' energy from each band edge, and α is the Fröhlich coupling. The model leaves out short-range forces, which can trap a carrier whatever its α.", "Here k is in the reciprocal vectors of the cell that is given.", "The remaining notes are on the crystal's structure and ground state.", "A real form can lie above another if it is made at high pressure or temperature. DFT can also misrank two forms, as r²SCAN puts rutile above anatase, and hcp Co above bcc.", "The gap of a halide in r²SCAN+rVV10 is typically 25 to 35% too narrow, by our tests."], "caution": "Some of these results are doubtful; see the notes after them.", "structure": {"origin_choice": 2, "cell": {"a": 11.23, "c": 20.576}, "sites": [["Sr", "8b", 0, 0.25, 0.125], ["Al", "16e", 0.0346, 0, 0.25], ["Cl", "32g", 0.0708, 0.0064, 0.8365], ["Cl", "32g", 0.0931, 0.1085, 0.0124]], "relaxed_in": "r²SCAN+rVV10", "starting_structure": "a calculated one from the Materials Project"}, "values": {"electron_frohlich_coupling": 2.52, "electron_polaron_binding_meV": 71, "electron_polaron_mass_m_e": 0.75, "hole_frohlich_coupling": 12.4, "hole_polaron_binding_meV": null, "hole_polaron_mass_m_e": null, "mean_longitudinal_polar_phonon_meV": 27}, "ground_state": {"method": "r²SCAN+rVV10", "program": "dft", "energy_above_hull_meV_per_atom": 11, "magnetic_order": "none"}, "notes_on_the_results": {"notes": ["ε∞ is 2.44 and ε₀ is too large to be sure of, and 1/ε∞ − 1/ε₀, as a mean over directions, is 0.159. The longitudinal polar modes that screen most lie between 11 and 67 meV. One mean stands for them only roughly.", "Electrons, at Γ: the conductivity mass is 0.45, and α uses ⟨√m⟩² = 0.45. Summed over the polar modes, α is 2.52, and with a mean phonon of 27 meV the length √(ħ/2mω) is 17.6 Å. The polaron is bound by 71.2 meV, and its mass is 0.75.", "Holes, at the zone-boundary point k = (0, 0, 1): the conductivity mass is 17, and α uses ⟨√m⟩² = 11, over 4 bands. Summed over the polar modes, α is 12.35, and with a mean phonon of 27 meV the length √(ħ/2mω) is 3.6 Å. The polaron is bound by 521 meV, and its mass is 5500. The bands' mixing, which is left out, would make the polaron heavier. By direction and band, the masses run from about 1.9 to 38 or more, so one mass stands for them only roughly. The polaron's binding and mass count as no value, since so strongly coupled a carrier may well trap itself and hop, which a large polaron's model doesn't describe. At Γ the valence bands are within 0.02 eV of this edge, so these carriers' values are rough.", "Each band within 0.12 eV of an edge is calculated out to 0.4 Å⁻¹ from it, and interpolated smoothly between the calculated directions. The conductivity mass is from the carriers' mean squared speed in those bands, by Boltzmann's weights. Their kT is set to two fifths of the phonons' energy, so that a parabolic band's current would be carried at that energy.", "For the coupling and the range of masses, a band is taken as a parabola in each direction, which understates α and the polaron's mass where it flattens further out. Where it doesn't reach the phonons' energy, the parabola is fitted where it comes nearest to that, and is rough. In the coupling, a split-off band counts by its Boltzmann factor at 300 K, or is left out if it's over 0.04 eV away and flat in some direction. A polaron's mass is the conductivity mass times the factor that Feynman's whole solution gives for the ellipsoid that best fits its band.", "The lowest vibration at Γ, at 6i cm⁻¹, is too near zero to tell whether the crystal would distort.", "The remaining notes are on the crystal's structure and ground state.", "The crystal lies 11 meV per atom above another structure of this formula, one from the Materials Project in space group P2/c."]}, "run_times": {"this_property": ["r²SCAN+rVV10 finite-difference Γ-point phonons with their ground state (44 atoms, 2×2×2 k-mesh): 3.3 min on 16 vCPUs (Intel Xeon).", "r²SCAN DFPT permittivity and Born charges with their ground state (44 atoms, 2×2×2 k-mesh, further k-points of its own for the field's response): 48 s on 16 vCPUs (AMD EPYC).", "r²SCAN+rVV10 single point with band energies, 5 runs (44 atoms, 2×2×2 k-mesh): from 9 s (bands at 7 k-points) to 73 s (bands at 49 k-points) on 16 vCPUs, summing to 3.3 min.", "Together these used 2.0 vCPU-hours."]}}